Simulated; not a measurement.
{"formula": "Sr2PdPt4Sb3", "space_group": "P-4m2", "property": "optical response and colour of a metal", "method": {"name": "r²SCAN", "program": "dft", "known_error": "In our tests on 21 metals, its reflectance near 633 nm missed the measured one by 4 percentage points in the median, but by 19 to 28 in copper, TiN and AuAl₂, and in an earlier test by 38 in VN."}, "notes": ["The spectrum is that of independent particles, without local fields or spin–orbit coupling. The free electrons' damping isn't calculated, but taken as 0.1 eV. The transitions between bands are smeared by 0.1 eV, and their lifetimes, which would smooth peaks and dips, are left out.", "A reflectance is a flat surface's at normal incidence, and the colour is that of its mirror reflection in daylight. They and ε are means over polarisations. The film is free-standing and has that mean ε, and the sunlight is AM1.5G. The sphere is far smaller than the wavelength, and a value for a range is a mean over photon energy. The dip is the lowest clear local minimum from 390 to 750 nm, and its place is only rough.", "The lowest plasmon is taken as the first energy at which ε₁ rises through zero with an ε₂ under 2, or under 5 if that zero is sharp. The strongest peak of energy loss can lie far higher. Over 8 eV ε₁ often grazes zero, so the plasmon can be many eV wide, and another zero could have counted. Its energy hasn't been tested against measurement."], "values": {"unscreened_plasma_energy_of_free_electrons_eV": 4.18, "least_unscreened_plasma_energy_over_polarisations_eV": 3.04, "polarisation_of_plasmon_and_onset": "across c", "lowest_plasmon_eV": 13.14, "interband_onset_eV": null, "reflectance_percent": {"450 nm": 48, "550 nm": 46, "633 nm": 51, "650 nm": 50}, "permittivity_at_633_nm": {"ε1": -0.67, "ε2": 17}, "dip_in_reflectance": {"wavelength_nm": 720, "reflectance_percent": 45}, "interband_ε2": {"0.5 eV": 38, "0.75 eV": 26, "1 eV": 17, "1.25 eV": 14, "1.5 eV": 16, "2 eV": 16, "3 eV": 8.3, "5 eV": 5.9}, "plasmonic_quality_−ε1/ε2_at_633_nm": 0.04, "colour_CIELAB": {"L*": 75, "a*": 2, "b*": 1, "C*": 2}, "sunlight_absorbed_by_an_opaque_piece_percent": 46, "daylight_through_a_10_nm_film_percent": 34, "width_of_hyperbolic_range_eV": 0.0, "absorption_of_a_small_sphere_in_water_um2_per_um3": {"400 to 700 nm": 22, "700 to 1350 nm": 9.0}, "mean_interband_ε2_from_800_to_2500_nm": 21}, "structure": {"cell": {"a": 4.588, "c": 10.632}, "sites": [["Sr", "2g", 0, 0.5, 0.2425], ["Pd", "1a", 0, 0, 0], ["Pt", "1c", 0.5, 0.5, 0.5], ["Pt", "1d", 0, 0, 0.5], ["Pt", "2g", 0, 0.5, 0.8704], ["Sb", "1b", 0.5, 0.5, 0], ["Sb", "2g", 0, 0.5, 0.629]], "relaxed_in": "r²SCAN", "starting_structure": "a calculated one from the Alexandria database"}, "ground_state": {"method": "r²SCAN", "program": "dft", "energy_above_hull_meV_per_atom": 24, "magnetic_order": "none"}, "notes_on_the_results": {"notes": ["The free electrons' plasma energy is 4.18 eV (4.6 across c and 3.0 along c). The plasmon is given for light polarised across c, where the crystal conducts best. That polarisation's ε₁ first rises through zero at 1.53 eV, but with an ε₂ of 10 that is too damped to count as a plasmon. The lowest zero that is sharp, or has little loss, is the plasmon at 13.14 eV.", "For light polarised across c, the ε₂ of the transitions between bands is already over 1 at 0.3 eV, the lowest energy that is looked at, so no onset is given. A clear window, in which it stays under 1 just above the plasmon, is looked for only where the plasmon lies under 5 eV.", "At 633 nm, by axis, ε is 2.9 + 14i across c and −7.9 + 21i along c. Depending on the polarisation, it reflects 45% across c and 63% along c, a contrast of 17 points by the unrounded values.", "Between 0.5 and 5 eV, a small sphere of it in water absorbs with its most prominent peak at 2.89 eV, where its cross-section for each volume is 37 μm² per μm³ and ε is −1.8 + 4.8i for the polarisation that absorbs most. By 5 eV that cross-section has risen further, to 55. The sphere's plasmon needs ε₁ near −3.5 and a small ε₂.", "From 1.57 eV to 2.68 eV, ε₁ is negative for one polarisation and positive for another, and that is the widest of several such stretches. But to count as hyperbolic it has to be larger in size than ε₂ in both, and no such range is 0.05 eV wide. Within that stretch it comes nearest at 2.32 eV, where ε is 4.6 + 11i across c and −7.1 + 12i along c."]}, "run_times": {"this_property": ["r²SCAN single point with independent-particle optics (10 atoms, 256 k-points, 128-point k-mesh for the optics, 180 bands, k·p interpolation between the k-points): 2.5 min on 4 vCPUs (AMD EPYC)."]}}